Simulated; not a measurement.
{"formula": "CaSi2O5", "space_group": "C2/c", "property": "the thermal expansion, the Grüneisen parameter, and the volume and bulk modulus when warm", "method": {"name": "quasi-harmonic phonons, starting from the crystal as relaxed in r²SCAN", "program": "The DFT code; the learned potential PET-OMAD; the learned potential PET-MAD; the learned potential PET-OMat", "settings": {"functional": "PBEsol", "axes": false}, "run_in": "PBEsol", "by_quantity": ["bulk modulus: PBEsol, Reuss's bound at 300 K, on the crystal relaxed again in that", "Grüneisen parameter: PBEsol, quasi-harmonic to first order, at 300 K, on the crystal relaxed again in that", "heat capacity: PBEsol, quasi-harmonic to first order, at constant pressure, with the electrons' part, if any, at 300 K, on the crystal relaxed again in that", "linear thermal expansion: PBEsol, quasi-harmonic to first order, at 300 K, on the crystal relaxed again in that; a mean over directions", "mean linear thermal expansion: PBEsol, quasi-harmonic to first order, on the crystal relaxed again in that; a mean over directions"], "in_general": "Phonons at a few wavevectors are calculated with the crystal pulled and pushed, after relaxing it in the chosen functional. Grüneisen's relation gives the expansion, at the volume of 0 K. Further anharmonicity and magnetic disorder are left out. For 50 simple crystals at 300 K, PBEsol and r²SCAN were typically 5–10% off measurement, and one time in ten a quarter off (Adachi, 2009; Corruccini and Gniewek, 1961; others). The DFT code gives the forces and stresses. Our own scripts take the compliance and the phonons by finite differences, and sum over the modes. Learned potentials, on structures that they relaxed, usually guide the choice of wavevectors and swelling.", "caveats": ["Learned potentials only chose its wavevectors and screened its stability.", "This first-order formula was chosen here over the full quasi-harmonic one because it matched measured expansions better, and this crystal may have been among those compared."]}, "caution": "Some of these results are doubtful; see the notes after them.", "values": {"mean_linear_thermal_expansion_at_300_K_by_PBEsol_in_10⁻⁶/K": 5.1, "mean_linear_thermal_expansion_from_300_to_1000_K_by_PBEsol_in_10⁻⁶/K": 6.9, "mean_Grüneisen_parameter_at_300_K_by_PBEsol": 0.92, "thermal_pressure_coefficient_at_300_K_by_PBEsol_in_MPa/K": 2.45, "Reuss_bulk_modulus_at_300_K_by_PBEsol_in_GPa": "157.8 (and 163.3 at 0 K without vibrations)", "heat_capacity_at_constant_pressure_at_300_K_by_PBEsol_in_J/(K·mol_of_atoms)": 16.4, "volume_at_300_K_with_vibrations_by_PBEsol_in_Å³_per_atom": "10.16 (and 10.06 without them)", "mean_linear_thermal_expansion_at_300_K_in_the_full_quasi-harmonic_approximation_by_PBEsol_in_10⁻⁶/K": 5.2, "share_of_the_positive_part_of_the_expansion_at_300_K_that_modes_with_a_negative_Grüneisen_parameter_cancel_by_PBEsol_in_%": 4}, "structure": {"cell": {"a": 6.355, "b": 8.393, "c": 6.561, "beta": 113.35}, "sites": [["Ca", "4e", 0, 0.3286, 0.25], ["Si", "4a", 0, 0, 0], ["Si", "4e", 0, 0.6857, 0.25], ["O", "4e", 0, 0.0593, 0.25], ["O", "8f", 0.0957, 0.2003, 0.6037], ["O", "8f", 0.1977, 0.4332, 0.9129]], "relaxed_in": "r²SCAN", "starting_structure": "a guess that was made from an entry of the Crystallography Open Database, and that a learned potential may have relaxed"}, "notes_on_the_results": {"notes": ["Thermal expansion, quasi-harmonic to first order, in the DFT code with PBEsol, after relaxing the crystal again in that method, to 10.06 Å³ per atom. The phonons are frozen waves at 3 special wavevectors, in supercells of up to 64 atoms, with the crystal pulled and pushed by up to 0.8%. As a check, a set that samples the zone more coarsely (one special wavevector, in a supercell of 32 atoms) gives a mean coefficient of 5.1 × 10⁻⁶/K and a mean Grüneisen parameter of 0.92. Both sets were chosen by the learned potentials PET-OMAD and PET-OMat, which give 5.0 and 5.8 × 10⁻⁶/K for the mean coefficient, on structures that the potentials relaxed and DFT didn't.", "At 300 K the mean linear coefficient is 5.1 × 10⁻⁶/K. The mean coefficient is 1.2 at 100 K, 3.6 at 200 K, 6.1 at 400 K, 6.6 at 500 K, 7.2 at 700 K, 7.6 at 1000 K and 7.7 at 1300 K, and averages 6.9 from 300 to 1000 K. The modes and the stiffness are kept as at 0 K, so a real crystal's coefficient usually rises further when hot.", "At 300 K the coefficient is the mean Grüneisen parameter, 0.92, times the heat capacity, 2.67 J/(K cm³), over three times the bulk modulus, 158.9 GPa by Reuss's bound, all at the volume that zero-point motion gives at 0 K. The first two multiply to the thermal pressure coefficient, by which the pressure rises at fixed volume: 2.45 MPa/K. The full quasi-harmonic approximation, which lets the crystal soften as it swells and here, as a simplification, takes each frequency as a straight line in the strain, gives 5.2 × 10⁻⁶/K, and in insulators tends to overshoot.", "The lowest third of the modes, at 230 cm⁻¹ on average and with 48% of their kinetic energy on O, have a Grüneisen parameter of 0.95, and add 2.4 × 10⁻⁶/K to the mean coefficient. For the middle third (434 cm⁻¹, 69% on O) those are 0.86 and 1.7, and for the highest (787 cm⁻¹, 70% on O) 0.94 and 1.0. In the coarser set of wavevectors the parameters differ from these by up to 0.01, and the frequencies by up to 1%. Modes with a negative Grüneisen parameter cancel 4% of what the rest adds. In the coarser set that share is 5%.", "Zero-point motion changes the static crystal's volume by +0.85%, and warming to 300 K by a further +0.22%, which makes 10.16 Å³ per atom. That takes the bulk modulus from the static crystal's 163.3 GPa to 157.8. The heat capacity at 300 K is 16.3 J/(K·mol of atoms) at constant volume, and 16.4 at constant pressure.", "The calculated modes' frequencies follow, in cm⁻¹ at the volume of 0 K, with each one's Grüneisen parameter under an even pressure in brackets. At q = (0, 0, 1/4), which stands for 25.0% of the zone: 51 (−1.46), 70 (1.14), 124 (1.03), 130 (0.15), 160 (1.26), 175 (−0.14), 199 (1.27), 229 (1.50), 260 (1.91), 266 (1.28), 268 (1.96), 279 (0.98), 306 (0.99), 311 (1.35), 319 (0.92), 330 (1.58), 353 (0.70), 357 (1.19), 368 (0.91), 374 (0.65), 382 (1.10), 416 (0.62), 418 (0.72), 423 (0.78), 442 (0.84), 448 (0.95), 458 (0.96), 471 (0.70), 511 (0.64), 527 (0.67), 527 (0.95), 549 (0.72), 569 (0.84), 569 (0.77), 588 (0.81), 597 (0.56), 612 (0.64), 659 (1.12), 765 (1.75), 848 (1.25), 862 (0.91), 873 (0.97), 880 (0.96), 896 (1.01), 906 (0.96), 914 (0.70), 1000 (1.00), 1017 (1.01). At q = (1/2, 1/2, −1/4), which stands for 50.0% of the zone: 110 (−1.42), 135 (0.47), 169 (0.90), 173 (0.64), 192 (0.94), 197 (1.47), 211 (1.20), 219 (1.29), 232 (1.31), 254 (1.17), 273 (1.40), 278 (1.16), 293 (1.38), 303 (1.13), 316 (1.57), 335 (1.15), 336 (0.89), 351 (0.87), 360 (0.83), 378 (1.20), 386 (0.96), 393 (0.73), 415 (0.75), 426 (0.78), 444 (0.78), 453 (0.69), 462 (0.92), 481 (0.82), 488 (1.03), 507 (0.82), 517 (0.56), 553 (0.76), 570 (0.86), 582 (0.78), 585 (1.11), 598 (0.66), 626 (0.55), 695 (1.02), 778 (1.67), 819 (1.72), 863 (0.97), 870 (0.91), 874 (0.83), 903 (0.72), 913 (1.12), 927 (0.86), 962 (0.99), 1028 (0.77). At q = (0, 1, 1/4), which stands for 25.0% of the zone: 124 (0.82), 132 (0.06), 173 (0.11), 180 (0.13), 198 (1.61), 210 (0.64), 221 (1.16), 228 (0.98), 250 (0.86), 261 (2.15), 275 (0.81), 309 (0.99), 315 (1.67), 317 (1.48), 334 (0.83), 339 (1.57), 341 (1.13), 347 (1.05), 357 (0.94), 367 (1.62), 368 (0.90), 379 (0.51), 406 (0.65), 431 (0.86), 434 (0.52), 454 (0.87), 456 (0.90), 482 (0.92), 486 (0.84), 501 (0.81), 521 (0.80), 534 (0.90), 571 (0.81), 572 (0.77), 593 (0.88), 613 (0.65), 636 (0.47), 679 (1.05), 757 (1.70), 820 (1.91), 859 (0.77), 861 (1.14), 872 (0.84), 888 (1.07), 931 (0.81), 944 (0.78), 987 (0.86), 1015 (0.81). Here q is in the reciprocal axes of the conventional cell.", "In DFT the crystal is stable at the wavevectors that were calculated, near the volume that zero-point motion gives it. It is stable throughout the zone in the learned potentials PET-OMAD and PET-OMat, on structures that the potentials relaxed and DFT didn't. But in the learned potential PET-MAD, which relaxes the structure in place of DFT, the crystal has an imaginary mode of 49i cm⁻¹ at rest or under a slight strain. None of the distortions that DFT tried, frozen in with nothing relaxed, lowers its energy noticeably. If it has a very soft mode after all, DFT's wavevectors miss what that adds. Left out are defects, melting and other changes of phase, and any anharmonicity beyond the modes' shift with strain."], "on_the_method": {"caveats": ["In DFT the crystal is stable at the wavevectors that were calculated, near the volume that zero-point motion gives it. It is stable throughout the zone in the learned potentials PET-OMAD and PET-OMat, on structures that the potentials relaxed and DFT didn't. But in the learned potential PET-MAD, which relaxes the structure in place of DFT, the crystal has an imaginary mode of 49i cm⁻¹ at rest or under a slight strain."]}}, "run_times": {"this_calculation": ["PBEsol single point, 80 runs: from 5 s (16 atoms, 63 k-points) to 35 s (32 atoms, 36 k-points) on 4 vCPUs (AMD EPYC), summing to 32 min.", "PBEsol single point, 108 runs: from 8 s (64 atoms, 16 k-points) to 54 s (64 atoms, 20 k-points) on 16 vCPUs, summing to 31 min.", "PBEsol relaxation (16 atoms, 63 k-points, 6 steps): 8 s on 4 vCPUs (AMD EPYC).", "The learned potential PET-OMAD, relaxation, and quasi-harmonic phonons in supercells (16-atom unit cell): 59 s on 4 vCPUs (AMD EPYC).", "The learned potential PET-MAD, relaxation, and quasi-harmonic phonons in supercells (16-atom unit cell): 95 s on 4 vCPUs (AMD EPYC).", "The learned potential PET-OMat, relaxation, and quasi-harmonic phonons in supercells (16-atom unit cell): 57 s on 4 vCPUs (AMD EPYC).", "The learned potential PET-MAD, search for soft phonons and shears in small supercells, with nothing relaxed (16-atom unit cell, 6 irreducible q-points): 41 s on 4 vCPUs (AMD EPYC).", "The learned potential PET-OMat, search for soft phonons and shears in small supercells, with nothing relaxed (16-atom unit cell, 6 irreducible q-points): 30 s on 4 vCPUs (AMD EPYC).", "Together these used 11 vCPU-hours."]}}